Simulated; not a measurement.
{"formula": "CsAgTeF6", "space_group": "P1", "property": "orbital make-up of the electronic states", "method": {"name": "r²SCAN, with Löwdin's projections of the states", "program": "our DFT code", "known_error": "In our tests on 61 crystals, our DFT code and VASP agreed within 0.05 eV on a centre and 1 point on a share nine times in ten, but another choice of orbitals often changes a share by 10 to 60% of itself, and typically moves a centre by 0.1 eV, or by 0.3 for an early metal's d and 0.7 for a metal's p."}, "notes": ["Our DFT code projects the states on free atoms' orbitals, made orthogonal by Löwdin's method, and our own script averages over energy, so counts and shares are approximate.", "A shell's centre is the mean energy of the middle 80% of its filled states, over all its element's atoms, and its marks are the means around their 10% and 90% points. Its count includes its share of the bonds, so a formally empty shell has one too.", "What a shell has below the lowest energy that is counted, as in the 2s bands of N, O and F, is left out, so its count can be short.", "Energies are from the valence-band top, and states are counted down to −12 eV, or −17 for Cs 5p and Te 5s. A shell may have gaps between its marks, so its centre is a mean and needn't be a level. Weight in a distant band can pull a mark far out, and the centre too.", "The shares of the highest filled and the lowest empty state are means over any states that are degenerate with them. Those within 0.3 eV can differ, since a flatter band nearby can outweigh that state.", "The empty d shell of Cs isn't projected on, so the other atoms' shares take in part of that weight.", "These states are calculated without spin–orbit coupling, which would split Cs 5p and Te 5p.", "The remaining notes are on the crystal's structure and ground state.", "r²SCAN puts Cu's and Ag's filled d levels too high, so such a compound's gap is typically 1 to 2 eV too narrow, and can close."], "caution": "Some of these results are doubtful; see the notes after them.", "structure": {"cell": {"a": 4.668, "b": 6.306, "c": 6.503, "alpha": 113.01, "beta": 91.71, "gamma": 89.64}, "sites": [["Cs", "1a", 0, 0, 0], ["Ag", "1a", 0.5862, 0.3156, 0.6798], ["Te", "1a", 0.5813, 0.6648, 0.3588], ["F", "1a", 0.4705, 0.3302, 0.2806], ["F", "1a", 0.4825, 0.6585, 0.0487], ["F", "1a", 0.4653, 1.0056, 0.7197], ["F", "1a", 0.9037, 0.51, 0.1929], ["F", "1a", 0.8054, 0.6008, 0.5979], ["F", "1a", 0.8487, 0.9233, 0.4086]], "relaxed_in": "r²SCAN", "starting_structure": "a calculated one from the Alexandria database"}, "values": {"filled_shells": {"Cs 5p": {"electrons_per_atom": 6.0, "centre_eV": -5.93, "lower_mark_eV": -6.5, "upper_mark_eV": -4.3}, "Ag 4d": {"electrons_per_atom": 9.9, "centre_eV": -1.09, "lower_mark_eV": -2.7, "upper_mark_eV": -0.2}, "Te 5s": {"electrons_per_atom": 1.6, "centre_eV": -8.68, "lower_mark_eV": -11.2, "upper_mark_eV": -1.1}, "Te 5p": {"electrons_per_atom": 1.5, "centre_eV": -5.72, "lower_mark_eV": -6.7, "upper_mark_eV": -1.8}, "F 2p": {"electrons_per_atom": 5.6, "centre_eV": -3.87, "lower_mark_eV": -6.3, "upper_mark_eV": -1.9}}, "shares_within_0.3_eV_of_the_valence_band_top_percent": {"Ag 4d": 68, "F 2p": 25, "Te 5s": 1, "Te 5p": 1, "the rest": 6}, "shares_within_0.3_eV_of_the_conduction_band_bottom_percent": {"Te 5p": 17, "F 2p": 13, "Ag 4d": 2, "Te 5s": 1, "the rest": 67}, "shares_of_the_highest_filled_state_percent": {"Ag 4d": 67, "F 2p": 27, "Te 5s": 1, "the rest": 5}, "shares_of_the_lowest_empty_state_percent": {"Te 5p": 20, "F 2p": 11, "Ag 4d": 2, "the rest": 67}}, "ground_state": {"method": "r²SCAN", "program": "our DFT code", "energy_above_hull_meV_per_atom": 82, "magnetic_order": "none"}, "notes_on_the_results": {"notes": ["The highest energy at which Cs 5p holds most of the states is −5.84 eV, with no empty range between that and the next filled states.", "The rest of the states lies in shells that aren't named, such as most elements' outer s, or in no orbital, as between the atoms. At the conduction-band bottom it is so large that the named shells are a poor description. Most metals' empty p shells aren't projected on, so their neighbours' counts and shares take in part of that weight.", "The remaining notes are on the crystal's structure and ground state.", "The crystal's relaxation moved far from the starting structure."]}, "run_times": {"this_property": ["Our DFT code, r²SCAN single point with density of states (9 atoms, 150 k-points, 1,200-point k-mesh for the density of states): 2.2 min on 16 vCPUs (Intel Xeon)."]}}